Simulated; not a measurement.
{"formula": "K2Cu3US5", "space_group": "Cmcm", "property": "altermagnetism and spin splitting", "method": {"name": "r²SCAN", "program": "dft", "known_error": "Its classing of a given order agreed with a second analysis for all 137 antiferromagnets in our tests, so it is as sure as the calculated order and structure."}, "notes": ["These values belong to the calculated collinear order, which may well not be the real one, and another order would have others.", "The values leave out spin–orbit coupling.", "The remaining notes are on the crystal's structure and ground state.", "A partly filled 5f shell has several states in r²SCAN, and a calculation can end in one that is up to 0.1 eV per atom above the lowest, with another gap and another ranking of the magnetic orders.", "The moments on uranium are the spins alone, without the orbital moment, which opposes the spin and is usually as large or larger. The real moments on uranium, and their order, may be quite different, or they may vanish.", "r²SCAN puts the filled 5f levels of uranium too high and the empty ones too low, which can close a gap.", "r²SCAN can give a metal moments that are too large, or that the real one lacks, and can choose the wrong order."], "caution": "Some of these results are doubtful; see the notes after them.", "structure": {"cell": {"a": 3.927, "b": 13.953, "c": 17.661}, "sites": [["K", "8f", 0, 0.264, 0.1322], ["Cu", "4c", 0, 0.0531, 0.25], ["Cu", "8f", 0, 0.4593, 0.6454], ["U", "4a", 0, 0, 0], ["S", "4c", 0, 0.6442, 0.25], ["S", "8f", 0, 0.0534, 0.6435], ["S", "8f", 0, 0.3751, 0.5324]], "relaxed_in": "r²SCAN", "starting_structure": "a measured one from the Crystallography Open Database"}, "values": {"is_altermagnet": false, "largest_spin_moment_within_a_sphere_μB": 1.53, "best_other_order_less_best_altermagnet_meV_per_magnetic_atom": -1.6}, "ground_state": {"method": "r²SCAN", "program": "dft", "energy_above_hull_meV_per_atom": 0, "magnetic_order": "antiferromagnetic", "kind_of_order_is_decided_in_this_method": false}, "notes_on_the_results": {"notes": ["In the calculated order, spins are parallel out to 3.93 Å, and opposed in all of the U–U pairs at 7.25 Å and in none at 7.85 Å. The real crystal's pattern can be another.", "It isn't an altermagnet, since a translation takes one spin's atoms to the other's, which makes the two spins' bands the same at every k-point. Of the orders that were searched, the best altermagnet lies within 4 meV per U of it, which is too close to rank. That compares the best order of each sort on the structure and k-points of the search's rougher runs, and so leaves out what each gains by relaxing.", "The remaining notes are on the crystal's structure and ground state.", "The magnetic order is undecided, since the lowest states are too close to rank with confidence."]}}